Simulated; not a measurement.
{"formula": "RaBe2As2", "space_group": "I4/mmm", "property": "spin–orbit splittings at the band edges", "method": {"name": "r²SCAN with spin–orbit coupling", "program": "dft", "known_error": "In our tests on 11 semiconductors with no atom heavier than tellurium, r²SCAN's split-off energies were typically 5% under the measured ones (in Carrier and Wei, arXiv:cond-mat/0403409), while its gaps are usually too narrow, and its spin splittings have had only one test against measurement (Sakano et al., arXiv:1205.3005)."}, "notes": ["The bands, and so the gap, were made self-consistent with spin–orbit coupling, with no atom moved.", "The crystal has an inversion, which with time reversal keeps every level twofold, so no band's spins are split.", "Coordinates of k are in the reciprocal axes of the conventional cell.", "The remaining notes are on the crystal's structure and ground state.", "Rough estimates, from structures that learned potentials relaxed, put some other structures of this formula higher, and DFT didn't calculate them.", "Nearly all the compounds of Ra from which the hull is built are copies of like elements' compounds, so a missing competing phase is likelier than usual.", "With spin–orbit coupling a gap in r²SCAN is usually too narrow, so it needn't be nearer the real one than the gap without."], "structure": {"cell": {"a": 3.916, "c": 13.485}, "sites": [["Ra", "2a", 0, 0, 0], ["Be", "4d", 0, 0.5, 0.25], ["As", "4e", 0, 0, 0.346]], "relaxed_in": "r²SCAN", "starting_structure": "a guess, made by putting other elements into another crystal's structure, with its cell estimated from like compounds, by learned potentials and a fit to DFT's volumes"}, "values": {"r²SCAN_gap_without_the_coupling_eV": 0.62, "r²SCAN_gap_with_the_coupling_eV": 0.47, "valence_top_at": "Γ", "conduction_bottom_at": "zone-boundary point k = (0, 0, 1)", "valence_split_off_energy_eV": 0.52, "valence_spin_splitting_meV": 0, "valence_spin_splitting_coefficient_α_eV_Å": 0, "conduction_spin_splitting_meV": 0, "conduction_spin_splitting_coefficient_α_eV_Å": 0}, "ground_state": {"method": "r²SCAN", "program": "dft", "energy_above_hull_meV_per_atom": 0, "magnetic_order": "none"}, "notes_on_the_results": {"notes": ["Without the coupling, the valence edge at Γ has three levels within 104 meV. With it, the second pair of levels there lies 36 meV lower than the first, and the third 549 meV lower. That fits one threefold level which the crystal field has split, with a split-off energy of 524 meV, though the levels' orbitals weren't examined.", "Without the coupling, the conduction edge isn't a threefold level that lies clear of the other bands, so it gets no split-off energy.", "The remaining notes are on the crystal's structure and ground state.", "At its size, the gap in r²SCAN is typically 20 to 40% too narrow, by our tests, and can be under half the real one."]}, "run_times": {"this_property": ["r²SCAN+SOC single point with band energies (5 atoms, 147 k-points, with a search for the band edges over many further k-points): 36 s on 16 vCPUs (Intel Xeon)."]}}